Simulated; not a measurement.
{"formula": "MnPaAsO6", "space_group": "P-31c", "property": "altermagnetism and spin splitting", "method": {"name": "r²SCAN+U (U = 1.7 eV on Mn)", "program": "dft", "known_error": "Its classing of a given order agreed with a second analysis for all 137 antiferromagnets in our tests, and r²SCAN overstated the largest splitting by 40% in the one metal that we set against photoemission (Yang et al., arXiv:2405.12575)."}, "notes": ["These values belong to the calculated collinear order, which may well not be the real one, and another order would have others.", "In the calculated order, spins are opposed in all of the Mn–Mn pairs at 4.44 Å and in none at 5.35 Å. The real crystal's pattern can be another.", "The remaining notes are on the crystal's structure and ground state.", "Few compounds of Pa have been made, so a missing competing phase is likelier than usual.", "In our tests on oxides of divalent Mn or Ni, the gap in r²SCAN with a U was mostly too narrow, by up to 1.8 eV.", "r²SCAN+U can choose the wrong magnetic order, or give one to a crystal that really has none."], "structure": {"cell": {"a": 5.351, "c": 8.886}, "sites": [["Mn", "2b", 0, 0, 0], ["Pa", "2c", "1/3", "2/3", 0.25], ["As", "2d", "2/3", "1/3", 0.25], ["O", "12i", 0.0484, 0.3779, 0.6343]], "relaxed_in": "r²SCAN+U (U = 1.7 eV on Mn)", "starting_structure": "a calculated one from the Alexandria database"}, "values": {"is_altermagnet": true, "largest_spin_moment_within_a_sphere_μB": 4.34, "wave_type": "g", "mean_splitting_in_the_top_1_eV_of_filled_states_eV": 0.012, "mean_splitting_in_the_bottom_1_eV_of_empty_states_eV": 0.004, "largest_splitting_in_those_filled_states_eV": 0.096, "is_clearly_below_other_sorts_of_order": null, "best_other_order_less_best_altermagnet_meV_per_magnetic_atom": 1.0}, "ground_state": {"method": "r²SCAN+U", "program": "dft", "energy_above_hull_meV_per_atom": 198, "magnetic_order": "antiferromagnetic"}, "notes_on_the_results": {"notes": ["It is an altermagnet, of g-wave type. No translation or inversion takes one spin's atoms to the other's, but a twofold rotation does. So the two spins' bands are split, with a sign that changes across four surfaces through Γ. Of the orders that were searched, the best that isn't an altermagnet lies 1 meV per Mn higher. That compares the best order of each sort on the structure and k-points of the search's rougher runs, and so leaves out what each gains by relaxing. An order that alternates from cell to cell is no altermagnet. For each of the 3 distinct ways to double the cell, the one that is most like this order was also run, with no atom moved from this order's own relaxed structure. The lowest of those, which alternates across the (100) planes, lies 1 meV per Mn higher. The energy that is given for the best other order counts the lowest of the doubled cells too.", "The splittings leave out spin–orbit coupling, and are between each band and the same band of the other spin at its k-point. A mean splitting is over a mesh of 1,009 k-points that is skewed to keep off the planes where symmetry allows no splitting. The largest splitting found in the top 1 eV of the filled states is 0.096 eV, between −1.03 and −0.93 eV from the valence top, at a point near k = (0.2, 0.1, 0.29). Bands are paired in order of energy, which understates a splitting where they cross. Here k is in the reciprocal axes of the conventional cell."]}, "run_times": {"this_property": ["r²SCAN+U single point with band energies, 2 runs (18 atoms, 245 k-points, bands at 252 k-points, spin-polarised): 26 s to 1.7 min each on 16 vCPUs.", "r²SCAN+U single point, 4 runs (spin-polarised): from 19 s (18 atoms, 144 k-points) to 1.7 min (36 atoms, 72 k-points) on 16 vCPUs, summing to 3.2 min.", "Together these used 86 vCPU-minutes."]}}